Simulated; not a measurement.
{"material": "amorphous Sb₆₀Se₃₀Te₁₀", "nominal_atomic_percent": {"Sb": 60.0, "Se": 30.0, "Te": 10.0}, "how_its_cells_were_made": "A learned potential (a NEP) cooled 6 melts of about 100 atoms (starting temperature 1200 K) at 0.7 to 2.1 K/ps, under 0.3 GPa, and another, PET-MAD, annealed them. VASP, in r²SCAN+rVV10 without spin, then relaxed each glass's atoms and volume at 0 K. The melts were cooled under a load, which was chosen to bring six trial glasses near their measured densities. So fast a quench leaves more disorder than a real glass has, and the composition may really crystallise or unmix.", "cell": "Number 5 of 5. One cell's values scatter about the glass's.", "atoms_in_the_cell": {"Sb": 60, "Se": 30, "Te": 10}, "structure": {"method": "A learned potential's quench, last relaxed in r²SCAN+rVV10 by our DFT code.", "cubic_cell_side_angstrom": 14.612, "positions_angstrom": {"Sb": [[7.03, 10.1, 0.86], [11.41, 8.86, 13.11], [14.26, 12.45, 6.08], [14.05, 4.69, 3.33], [11.66, 3.16, 3.96], [8.97, 7.7, 14.11], [7.59, 7.88, 11.59], [3.92, 11.83, 5.05], [4.66, 6.16, 6.65], [9.44, 4.87, 14.49], [7.69, 13.7, 8.69], [7.44, 2.47, 10.63], [11.99, 13.75, 0.76], [10.29, 7.53, 8.56], [13.53, 13.72, 12.85], [6.94, 9.69, 7.45], [0.0, 13.12, 2.06], [12.78, 13.05, 8.46], [2.04, 3.39, 9.36], [13.58, 8.26, 0.39], [3.32, 13.1, 14.16], [3.23, 4.43, 1.2], [5.39, 6.21, 12.57], [7.01, 3.61, 13.44], [7.53, 11.57, 12.94], [14.12, 5.88, 7.62], [0.56, 9.48, 6.6], [0.95, 2.47, 1.35], [3.05, 13.55, 2.77], [4.64, 2.64, 6.96], [6.11, 14.01, 13.91], [5.48, 1.16, 3.2], [10.47, 4.08, 11.84], [6.45, 10.44, 4.64], [10.36, 5.41, 5.26], [3.2, 8.77, 12.24], [1.82, 1.34, 3.86], [12.92, 2.22, 6.43], [11.22, 8.37, 2.98], [10.36, 11.55, 14.0], [3.64, 3.03, 11.76], [7.81, 12.9, 5.15], [9.07, 1.61, 7.87], [0.54, 14.13, 9.83], [14.3, 5.23, 12.46], [3.73, 12.54, 7.97], [11.41, 2.0, 0.58], [6.81, 4.44, 7.63], [3.33, 12.74, 11.21], [9.94, 12.59, 7.1], [12.72, 10.61, 10.16], [8.71, 1.2, 14.5], [6.62, 5.02, 3.23], [6.32, 12.76, 1.88], [8.86, 14.61, 11.21], [3.94, 8.18, 2.09], [1.14, 10.82, 11.42], [4.19, 3.61, 4.17], [11.89, 11.86, 4.5], [9.08, 13.32, 2.58]], "Se": [[4.85, 8.32, 8.11], [1.85, 6.7, 2.02], [12.0, 6.14, 11.42], [5.56, 6.46, 0.96], [12.36, 2.4, 12.84], [1.65, 7.11, 6.7], [1.93, 10.75, 8.49], [2.58, 9.74, 4.67], [8.05, 3.92, 5.36], [5.81, 0.54, 5.85], [10.75, 1.14, 9.82], [11.0, 9.58, 5.32], [9.29, 6.7, 3.0], [5.84, 7.13, 4.56], [13.67, 10.83, 2.81], [11.35, 12.69, 11.75], [8.71, 6.05, 10.16], [0.47, 3.83, 6.21], [0.11, 11.54, 13.78], [10.4, 0.35, 5.95], [9.39, 10.55, 1.99], [5.21, 2.48, 0.43], [5.0, 4.9, 10.31], [13.94, 14.57, 4.21], [3.61, 9.84, 14.56], [13.75, 8.63, 8.75], [8.45, 7.71, 6.72], [0.27, 7.77, 12.76], [1.04, 5.69, 10.05], [2.58, 5.01, 13.29]], "Te": [[2.05, 0.08, 7.41], [11.29, 4.01, 7.87], [5.21, 0.98, 9.9], [12.75, 5.59, 0.81], [9.88, 10.06, 9.7], [8.4, 1.72, 2.66], [5.22, 10.57, 11.08], [13.18, 7.03, 4.69], [1.75, 0.87, 13.68], [14.19, 2.13, 9.9]]}}, "density": {"method": "The volume that VASP's r²SCAN+rVV10 gave after the learned potential's quench.", "known_error": "It was about 4% under the measured density in 32 chalcogenide glasses and films.", "g_per_cm3": 5.83}, "thermal_conductivity": {"method": "Calculated by the harmonic theory of Allen and Feldman, in r²SCAN+rVV10 without spin, by our plane-wave PAW DFT code. That relaxed the cell's atoms again at its volume, to 0.003 eV/Å, and found its force constants by perturbation theory, at 300 eV and Γ. They were interpolated to 4×4×4 wavevectors. The long-ranged forces of the Born charges are left out in this cell, where the filled and empty levels at that k-point, which may be a defect's, lie within 0.5 eV, and the levels there are smeared by 0.05 eV. A mode's diffusivity sums its couplings to the others by the heat flux, and we gave that sum's delta function a Gaussian's standard deviation of 0.31 meV, which is four spacings of the lower half of the modes. The modes have Bose–Einstein statistics, and the structure is frozen at every temperature. Anharmonicity, the long free paths of sound waves, any electrons' heat and a film's interfaces are left out.", "known_error": "It usually reads low, and it failed its check on changes. For about 35 chalcogenide glasses and films at room temperature, it gave a median of about 0.75 of the measured value, and 0.6 to 1.15 for eight in ten. Most bulk selenides read about 0.7, as did Ge₂Sb₂Te₅, the best-measured film, while one laboratory's films and two Te-rich glasses mostly read high. It followed the changes among bulk Ge–Ga–Se glasses, but among like tellurides it did worse than assuming none. Other temperatures are unchecked, and many such glasses soften or crystallise below 600 K.", "at_300_k_w_per_m_k": 0.187, "along_x_y_and_z_at_300_k_w_per_m_k": [0.186, 0.186, 0.188], "by_temperature_w_per_m_k": {"100 K": 0.172, "150 K": 0.181, "200 K": 0.184, "250 K": 0.186, "300 K": 0.187, "400 K": 0.188, "500 K": 0.188, "600 K": 0.188}}, "notes_on_the_results": {"remarks": ["3 of the 6 melts showed Bragg peaks at first, and ended amorphous only when cooled again, faster.", "One melt gave no relaxation. The relaxation stalled."]}, "run_times": ["r²SCAN+rVV10 relaxation, perturbation theory and Allen–Feldman sums in our DFT code (100 atoms): 1,118 s on 16 vCPUs (AMD EPYC)."]}